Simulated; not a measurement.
{"formula": "SrYGa4", "space_group": "I-4m2", "property": "plasma frequency and Fermi velocity", "method": {"name": "r²SCAN", "program": "The DFT code and BoltzTraP2 26.3.1", "known_error": "In our tests on 28 metals, its plasma frequencies missed the measured ones by 13% in the median and were mostly too high, most of all in the magnets Fe and FeSn, at 1.7 and 2.6 times the measured."}, "notes": ["BoltzTraP2 interpolated the bands from 351 irreducible k-points. The sums over the Fermi surface are at 300 K, without spin–orbit coupling. The plasma frequency is Drude's, unscreened. All electrons are taken to have one mean free path λ, which isn't calculated. Correlations that make electrons heavier are left out."], "structure": {"cell": {"a": 4.266, "c": 15.011}, "sites": [["Sr", "2a", 0, 0, 0], ["Y", "2c", 0, 0.5, 0.25], ["Ga", "4e", 0, 0, 0.4139], ["Ga", "4f", 0, 0.5, 0.6694]], "relaxed_in": "r²SCAN", "starting_structure": "a calculated one from the Alexandria database"}, "values": {"plasma_frequency_eV": 4.06, "rms_fermi_velocity_1e5_m_per_s": 5.33, "resistivity_times_mean_free_path_1e-16_ohm_m2": 16.5, "lowest_plasma_frequency_eV": 3.52, "highest_plasma_frequency_eV": 4.31, "resistivity_times_mean_free_path_along_best_axis_1e-16_ohm_m2": 14.4, "resistivity_times_mean_free_path_along_worst_axis_1e-16_ohm_m2": 23.6}, "ground_state": {"method": "r²SCAN", "program": "dft", "energy_above_hull_meV_per_atom": 67, "magnetic_order": "none"}, "notes_on_the_results": {"notes": ["The plasma frequency is 4.31 eV in the ab plane and 3.52 along c, with a root mean square of 4.06. On their own k-mesh, these sums have 0.50 states per eV and atom at the Fermi level.", "The resistivity times λ is 14.4 × 10⁻¹⁶ Ω m² in the ab plane and 23.6 along c, with a harmonic mean of 16.5."]}, "run_times": {"this_property": ["r²SCAN single point with band energies, 2 runs (6 atoms, 400 k-points): 24 s (bands at 60 k-points) and 28 s (bands at 161 k-points) on 4 vCPUs (Intel Xeon).", "r²SCAN single point with band energies, 3 runs (6 atoms, 400 k-points): from 9 s to 18 s (both of those: bands at 320 k-points) on 16 vCPUs, summing to 39 s.", "BoltzTraP2, band interpolation and Boltzmann transport, 3 runs (6 atoms, 4 bands): from 4 s (161 irreducible k-points) to 5 s (351 irreducible k-points) on 4 vCPUs (Intel Xeon), summing to 14 s.", "Together these used 15 vCPU-minutes."]}}